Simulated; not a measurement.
{"formula": "LaPdSn3", "space_group": "Pmn2_1", "property": "relaxed structure and formation energy", "method": {"name": "r²SCAN", "program": "dft", "known_error": "On alloys and other crystals with few anions or none in our tests, it missed measured formation enthalpies by 0.05 eV per atom and volumes by 1.5% on average. Its competing phases and elements may have used any of our builds. Put on one zero, their energies agreed within 0.13 meV per atom in nine of ten, but about one magnetic run in fifty ended in another state."}, "notes": ["A learned potential took the relaxation's first steps, and DFT finished it. No distortion of lower symmetry was looked for, except any that an order of spins or orbitals brings, so the crystal may be unstable against one.", "The values with spin–orbit coupling rest on a further run, with no atom moved. All the others leave it out.", "The hull is built from a list of measured and predicted phases of these elements, in the same method. Most of those were relaxed by a learned potential and then loosely by DFT, which in a few left the potential's cell as it was.", "In our tests the cohesive energies of 22 transition metals missed by 0.4 eV per atom on average, and a compound carries its elements' errors in proportion.", "The states at the Fermi level are averaged over about 0.1 eV.", "A label such as Sn1 counts that element's sites, in the structure's order.", "The formation energy is relative to double hcp La, fcc Pd (ferromagnetic in r²SCAN, unlike the real metal; the moments lower that metal by about 10 meV per Pd atom) and grey Sn.", "r²SCAN puts grey tin, the reference for Sn, about 0.1 eV per atom too far below white tin, the metal (against the real difference in Mehl et al., arXiv:2010.07168). So a metal's formation energy can be about 0.1 eV too high for each Sn atom, as our fit to measured intermetallics also finds, with a wide scatter. That changes its energy above the hull only where elemental Sn is a competing phase."], "structure": {"cell": {"a": 6.728, "b": 6.128, "c": 6.294}, "sites": [["La", "2a", 0, 0.14, 0], ["Pd", "2a", 0, 0.6066, 0.2437], ["Sn", "2a", 0, 0.905, 0.5422], ["Sn", "4b", 0.2402, 0.3235, 0.4402]], "relaxed_in": "r²SCAN", "before_relaxation": {"source": "a calculated one from the Alexandria database", "space_group": "Pmn2_1", "cell": {"a": 6.777, "b": 6.121, "c": 6.337}, "sites": [["La", "2a", 0, 0.139, 0], ["Pd", "2a", 0, 0.6098, 0.2412], ["Sn", "2a", 0, 0.9066, 0.5425], ["Sn", "4b", 0.2421, 0.3253, 0.4344]]}}, "values": {"formation_energy_eV_per_atom": -0.659, "energy_above_hull_meV_per_atom": 40, "cohesive_energy_eV_per_atom": 4.22, "band_gap_eV": 0.0, "states_at_fermi_level_per_eV_per_atom": 0.25, "unenhanced_sommerfeld_coefficient_mJ_per_K2_per_mol_of_atoms": 0.59, "density_g_per_cm3": 7.7, "volume_Å3_per_atom": 25.95, "magnetic_order": "none", "formation_energy_with_spin_orbit_eV_per_atom": -0.658, "band_gap_with_spin_orbit_eV": 0.0, "states_at_fermi_level_with_spin_orbit_per_eV_per_atom": 0.25, "dimensions_of_bonding": 3, "is_polar": true, "nearest_neighbours_Å": {"Pd–Sn": 2.62, "La–Sn": 3.22}, "neighbours": {"La": "12 Sn at 3.22 to 4.04 Å and 4 Pd (1 at 3.24, 1 at 3.61 and 2 at 4.04 Å)", "Pd": "5 Sn (3 at 2.62 and 2 at 2.67 Å) and 2 La at 3.24 and 3.61 Å", "Sn1": "1 Pd at 2.62 Å, 4 Sn (2 at 3.10 and 2 at 3.36 Å) and 4 La (1 at 3.22, 2 at 3.39 and 1 at 3.70 Å)", "Sn2": "2 Pd at 2.62 and 2.67 Å (129° apart), 4 Sn at 3.10 to 3.50 Å and 4 La at 3.36 to 4.04 Å [3 more Sn at 3.82 to 3.96 Å]"}, "lowest_mixture_of_other_formulas": [{"formula": "La2PdSn6", "space_group": "Cmce", "share_of_atoms": 0.6, "formation_energy_eV_per_atom": -0.668, "structure_is_by_analogy": true}, {"formula": "La2Pd3Sn5", "space_group": "Ibam", "share_of_atoms": 0.333, "formation_energy_eV_per_atom": -0.794, "structure_is_from": "Alexandria"}, {"formula": "PdSn", "space_group": "Pnma", "share_of_atoms": 0.067, "formation_energy_eV_per_atom": -0.503, "structure_is_from": "the Materials Project"}], "energy_above_that_mixture_meV_per_atom": 40}, "notes_on_the_results": {"notes": ["Another structure of this formula, one from OQMD in space group Cmmm, lies 40 meV per atom below the crystal. That structure has a formation energy of −0.699 eV per atom and 26.0 Å³ per atom, and is listed with 10 atoms in its primitive cell. On its own mesh of k-points, that structure's gap is zero in r²SCAN.", "No lower state came from starting with parallel or opposed spins.", "Its electrons could fill whole bands, but these overlap the next by at least 1.37 eV."]}, "run_times": {"relaxation_and_ground_state": ["The learned potential PET-MAD, first guess at the structure, which DFT may not use (10 atoms): 11 s on 4 vCPUs (AMD EPYC).", "r²SCAN single point, 6 runs (10 atoms): from 18 s (128 k-points, light settings) to 53 s (128 k-points, spin-polarised, light settings) on 4 vCPUs (Intel Xeon), summing to 3.9 min.", "r²SCAN single point, 5 runs (spin-polarised, light settings): from 17 s (20 atoms, 64 k-points) to 42 s (20 atoms, 4×4×4 k-mesh) on 16 vCPUs, summing to 2.3 min.", "r²SCAN relaxation (10 atoms, 150 k-points, 8 steps): 12 s on 16 vCPUs (AMD EPYC).", "r²SCAN single point with band energies (10 atoms, 200 k-points, bands at 174 k-points): 26 s on 16 vCPUs (AMD EPYC).", "r²SCAN single point with density of states (10 atoms, 5×5×5 k-mesh, 10×10×10 k-mesh for the density of states): 34 s on 16 vCPUs (Intel Xeon).", "r²SCAN+SOC single point with density of states (10 atoms, 5×5×5 k-mesh, 10×10×10 k-mesh for the density of states): 66 s on 16 vCPUs (Intel Xeon).", "Together these used 90 vCPU-minutes."]}}